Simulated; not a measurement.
{"formula": "Ba3Sc2H2O5", "space_group": "I4/mmm", "property": "lattice thermal conductivity", "of": {"temperature_K": 300}, "method": {"name": "the phonons' Boltzmann equation with three-phonon, four-phonon and isotope scattering, and wave-like tunnelling between branches, on forces from r²SCAN", "program": "The DFT code, phono3py 4.13 and FourPhonon 1.3, with our own scripts for the force constants", "known_error": "In our test of r²SCAN near 300 K on 44 crystals that are bonded in three dimensions, it lay typically 13% above single crystals' measured values and 50% above polycrystals', and one in ten was off by a factor of 2. None of those was a metal or a magnet, or held hydrogen."}, "notes": ["The crystal is taken as perfectly ordered, and any mixing of its elements on one kind of site, as in a solid solution, would usually lower the conductivity, and greatly if their masses differ widely.", "The conductivity is a mean over directions, for the perfect lattice as it is at 0 K, whether or not that survives to this temperature.", "The force constants were fitted to the forces in 76 randomly displaced supercells, with Born charges found by perturbation theory with r²SCAN.", "The strongest bonds set the cubic forces' share, which says little of a loosely held atom.", "The carriers' medians are weighted by the heat that each mode carries, and that of the free path needn't be the product of the other two. These medians follow whichever modes still carry the heat, so more scattering can raise them.", "The carriers' speed along a direction is only its part that way, and the figures that name no direction are of the mean.", "Branches are counted from the lowest at each wavevector.", "The phonons' mesh has 726 wavevectors, and a listed mode's share of the heat is that of all its equivalent wavevectors together. The modes nearest Γ also stand for the longer waves that the mesh misses, so their shares, and those of the lowest frequencies, depend on the mesh.", "Tunnelling between branches is in the conductivity, and is left out of the shares of the heat and of the medians.", "Hydrogen's zero-point motion is large, and its effect on the force constants is left out. In our test, r²SCAN gave LiH 1.5 times its measured conductivity, and NaH 3 times a pressed pellet's.", "An element's sites are numbered in the order in which the structure lists them.", "Wavevectors q are in the reciprocal axes of the conventional cell.", "The remaining notes are on the crystal's structure and ground state.", "The gap in r²SCAN is typically 20 to 30% too narrow, by our tests."], "structure": {"cell": {"a": 4.161, "c": 22.528}, "sites": [["Ba", "2a", 0, 0, 0], ["Ba", "4e", 0, 0, 0.1728], ["Sc", "4e", 0, 0, 0.4113], ["O", "2b", 0, 0, 0.5], ["O", "8g", 0, 0.5, 0.0997], ["H", "4e", 0, 0, 0.3022]], "relaxed_in": "r²SCAN", "starting_structure": "a calculated one, made by putting other elements into a structure from the Materials Project or the Crystallography Open Database and relaxing it with the learned potential PET-OMat"}, "values": {"conductivity_W_per_m_K": 6.3, "conductivity_by_axis_W_per_m_K": {"a": 8.0, "b": 8.0, "c": 3.0}, "isotopically_pure_conductivity_W_per_m_K": 6.3, "conductivity_in_100_nm_grains_W_per_m_K": 3.7, "conductivity_by_axis_within_one_100_nm_grain_W_per_m_K": {"a": 5.0, "b": 5.0, "c": 1.1}, "frequency_below_which_heat_is_carried_in_100_nm_grains_cm-1": {"50%": 72, "90%": 321}, "percent_of_heat_by_the_lowest_three_branches_in_100_nm_grains": 50, "lattice_thermal_diffusivity_mm2_per_s": 3.2, "isochoric_heat_capacity_MJ_per_m3_K": 1.99, "heat_carriers": {"median_free_path_nm": 78, "median_speed_km_per_s": 2.6, "median_lifetime_ps": 27, "percent_of_heat_capacity_that_carries_half_the_heat": 0.62}, "heat_carriers_along_the_best_direction": {"median_speed_km_per_s": 2.6, "median_lifetime_ps": 20, "percent_of_heat_capacity_that_carries_half_the_heat": 0.49}, "heat_carriers_along_the_worst_direction": {"median_speed_km_per_s": 2.2, "median_lifetime_ps": 96, "percent_of_heat_capacity_that_carries_half_the_heat": 0.03}, "frequency_below_which_heat_is_carried_cm-1": {"50%": 46, "90%": 281}, "percent_of_heat_by_frequency_cm-1": {"0 to 50": 53, "50 to 100": 24, "100 to 150": 4, "150 to 200": 2, "200 to 250": 4, "250 to 300": 4, "300 to 350": 5, "over 350": 4}, "percent_of_heat_by_branch": {"1": 24, "2": 22, "3": 23, "4": 2, "5": 2, "6": 1, "7 to 36": 25}, "modes_that_carry_the_most_heat": [{"branch": 3, "at": "q = (1/11, 0, 1/3)", "equivalent_wavevectors": 8, "frequency_cm-1": 43, "speed_km_per_s": 4.7, "lifetime_ps": 45, "percent_of_heat": 6.4}, {"branch": 3, "at": "q = (1/11, 0, 0)", "equivalent_wavevectors": 4, "frequency_cm-1": 41, "speed_km_per_s": 5.2, "lifetime_ps": 47, "percent_of_heat": 5.2}, {"branch": 2, "at": "q = (1/11, 0, 1/3)", "equivalent_wavevectors": 8, "frequency_cm-1": 30, "speed_km_per_s": 3.5, "lifetime_ps": 50, "percent_of_heat": 3.8}, {"branch": 1, "at": "q = (1/11, 0, 0)", "equivalent_wavevectors": 4, "frequency_cm-1": 18, "speed_km_per_s": 2.7, "lifetime_ps": 120, "percent_of_heat": 3.5}, {"branch": 2, "at": "q = (0, 0, 1/3)", "equivalent_wavevectors": 2, "frequency_cm-1": 12, "speed_km_per_s": 2.2, "lifetime_ps": 530, "percent_of_heat": 3.1}, {"branch": 1, "at": "q = (0, 0, 1/3)", "equivalent_wavevectors": 2, "frequency_cm-1": 12, "speed_km_per_s": 2.2, "lifetime_ps": 530, "percent_of_heat": 3.1}, {"branch": 2, "at": "q = (1/11, 0, 0)", "equivalent_wavevectors": 4, "frequency_cm-1": 28, "speed_km_per_s": 3.6, "lifetime_ps": 45, "percent_of_heat": 2.5}, {"branch": 3, "at": "q = (1/11, 1/11, 1/3)", "equivalent_wavevectors": 8, "frequency_cm-1": 61, "speed_km_per_s": 4.7, "lifetime_ps": 18, "percent_of_heat": 2.3}], "heat_capacity_weighted_anharmonic_linewidth_percent_of_frequency": 2.3, "cubic_forces_at_classical_thermal_displacements_percent_of_harmonic": 14, "four_phonon_percent_of_heat_carrying_phonons_scattering": 10, "tunnelling_percent_of_conductivity": 5}, "ground_state": {"method": "r²SCAN", "program": "dft", "energy_above_hull_meV_per_atom": 0, "magnetic_order": "none"}, "notes_on_the_results": {"notes": ["The conductivity would be 12% higher without four-phonon scattering, and 1% lower in the relaxation-time approximation.", "Our own correction for the longest sound waves, which phono3py's mesh samples poorly, gives 14% of the conductivity.", "The grains' walls are taken to scatter every phonon. The conductivity in grains includes 0.29 W/(m K) of tunnelling, which was calculated again with the walls' scattering added to the modes' widths. The values by axis within one grain include tunnelling.", "Tunnelling isn't calculated again for the mean values without four-phonon scattering and with one isotope of each element, but is held at 0.29 W/(m K).", "By the fitted force constants, the lowest optical mode at Γ is 63 cm⁻¹, moving the atoms mostly perpendicular to c, with 81% of its kinetic energy on Ba (81% on Ba2); and the lowest mode of the waves that double the cell, at the zone-boundary point q = (0, 0, 1), is 25 cm⁻¹, moving the atoms mostly perpendicular to c, with 70% of its kinetic energy on Ba (42% on Ba2 and 29% on Ba1), 16% on Sc and 14% on O (11% on O2). Under 40 cm⁻¹ the fit can be off by tens of cm⁻¹, and can hide a weak instability. A mode can be low because its atoms are heavy, so these shares needn't show which atom is held most loosely.", "A separate calculation of its harmonic spectrum, by frozen waves, found no imaginary mode at its own wavevectors."]}, "run_times": {"this_property": ["Drawing of randomly displaced supercells: 1 s on 4 vCPUs (Intel Xeon).", "r²SCAN single point, 40 runs: from 7 s (48 atoms, 3 k-points) to 13 s (36 atoms, 12 k-points) on 4 vCPUs (AMD EPYC), summing to 6.9 min.", "r²SCAN single point, 40 runs: from 4 s (48 atoms, 2×2×2 k-mesh) to 21 s (60 atoms, 6 k-points) on 16 vCPUs, summing to 7.0 min.", "r²SCAN DFPT permittivity and Born charges with their ground state (12 atoms, 49 k-points, further k-points of its own for the field's response): 13 s on 4 vCPUs (AMD EPYC).", "phono3py and FourPhonon, phonon Boltzmann transport with three-phonon scattering and randomly sampled four-phonon processes, after a fit of force constants to given forces (12 atoms, 726 three-phonon q-points): 3.8 min on 16 vCPUs (Intel Xeon).", "Together these used 3.3 vCPU-hours."]}}